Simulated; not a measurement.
{"material": "Ba₀.₅Sr₀.₅TiO₃/SrTiO₃ on Ba₀.₅Sr₀.₅TiO₃(001)", "family": "junctions of perovskite oxides", "design": {"substrate": "Ba0.5Sr0.5TiO3", "face": "001", "first": "Ba0.5Sr0.5TiO3", "second": "SrTiO3"}, "junction": "Ba₀.₅Sr₀.₅TiO₃/SrTiO₃ on Ba₀.₅Sr₀.₅TiO₃(001)", "structure": "perovskite", "substrate": "Ba₀.₅Sr₀.₅TiO₃", "face": "(001)", "method": {"program": "dft", "version": "0.2.0 for most permittivities and relaxations of superlattices", "settings": "PAW at 520 eV. Each layer is relaxed in r²SCAN as a strained bulk crystal. Its band edges are those of a dielectric-dependent hybrid, which is PBE0 with its share of exact exchange set once to the inverse of the layer's electronic permittivity in r²SCAN. r²SCAN adds the shifts from a finer k-mesh and from spin–orbit coupling. The potentials at the atoms of an r²SCAN superlattice line up the two layers, whose middles are held while the interfaces relax, and the barriers are the mean of its two interfaces'."}, "check_against_measurements": {"summary": "The barrier for holes was compared with five measured junctions (Schafranek et al., 2011; Treske et al., 2015; Baniecki et al., 2017; Kim et al., 2019; Hoffmann et al., 2026), which are too few for a verdict. Two of the five are photoemission values that their authors think 0.3 and 0.4 eV too small, and two more junctions were left out since laboratories disagree. Its mean error was 0.58 eV in a value, more than the measured values' mean size of 0.34 eV, and 0.43 eV in a change between two junctions, which beats predicting no change (0.73 eV) only through one of the five. Two barriers calculated as 1.1 eV were measured as 0.16 and 0.30 eV, and one calculated as −0.54 eV as 0.15 eV. HSE06, which hadn't been chosen beforehand, did better on the same five, with 0.37 eV in a value and 0.16 eV in a change. The barrier for electrons did worse than predicting no change, with a mean error of 1.2 eV on six junctions, whose values were derived from valence offsets and gaps, or from tunnelling fits that their authors call underestimates (Kim et al., 2017 and 2019; Cho et al., 2021). Alloys and the gaps are unchecked.", "properties": {"barrier for holes": {"bar": "missed, with too few cases, an error in a change of 0.43 eV, against a bar of 0.35 and 0.73 for predicting no change, and an error in a value of 0.58 eV, against a bar of 0.17", "least_change_taken_as_resolved": "0.75 eV"}}, "failed": {"barrier for electrons": "an error in a change of 0.83 eV, against a bar of 0.13 and 0.27 for predicting no change"}}, "warnings": "An alloy is one small ordered cell, the interfaces are undoped, and the atoms don't vibrate. Whether a layer could be grown, or would relax its strain, separate or take another structure, is untested. Each bulk layer keeps a centre of inversion, so a ferroelectric is calculated unpolarised. The superlattice's free planes can polarise. In five junctions with a titanate, barring their moves in the plane changed the r²SCAN line-up by up to 0.05 eV. Relaxed in the DFT code's r²SCAN, eleven alloys' lattice constants lay from 0.1% below to 0.8% above the interpolated ones, so an alloy's strains can be out by that much. Two B cations in equal amounts are in rock-salt order, whose gap may be far from a random alloy's. The layers share an AO plane at one interface and a BO₂ plane at the other, and the barriers are the mean of the two. Those planes leave no charge even where the cations' valences differ, so any electron gas is left out.", "definitions": "The barrier for electrons is the second layer's conduction edge less the first's, and that for holes is the first's valence edge less the second's. Of the four methods, the last is the result, and the only one that the check against measurements speaks of. The substrate only sets the lattice in the plane. Strain is positive under tension, against a lattice that in an alloy is interpolated linearly between calculated ones.", "barriers_from_the_first_layer_into_the_second_eV": {"r²SCAN": {"electrons": 0.054, "holes": 0.008}, "HSE06": {"electrons": 0.081, "holes": -0.002}, "dielectric-dependent hybrid": {"electrons": 0.09, "holes": 0.029}, "that hybrid with spin–orbit coupling": {"electrons": 0.095, "holes": 0.032}}, "calculated_alignment": "between straddling and staggered, as one barrier is under 0.1 eV", "layers": [{"material": "Ba₀.₅Sr₀.₅TiO₃", "is_an_ordered_model_of_an_alloy": true, "strains_along_the_cell_vectors_in_the_plane_percent": [0.0, 0.0], "principal_strains_in_the_plane_percent": [-0.0, -0.0], "strain_along_the_growth_percent": -0.02, "mean_bonds_A": {"Ti–O": 1.975}, "mean_B_O_B_angles_degrees": {"in the plane": 178.2, "across the plane": 180.0}, "electronic_permittivity_r2scan": 5.85, "share_of_exact_exchange": 0.171, "orbitals_of_the_edges_r2scan": {"valence": {"O 2p": 0.999}, "conduction": {"Ti 3d": 0.999}}, "gap_eV": {"r²SCAN": 2.213, "HSE06": 3.275, "dielectric-dependent hybrid": 3.302, "that hybrid with spin–orbit coupling": 3.286}, "structure_before_relaxing_A": {"symbols": ["O", "O", "O", "O", "O", "O", "O", "O", "O", "O", "O", "O", "Ti", "Ti", "Ti", "Ti", "Ba", "Sr", "Ba", "Sr"], "cell": [[5.586, 0.0, 0.0], [0.0, 5.586, 0.0], [0.0, 0.0, 7.9]], "positions": [[1.25685, 1.53615, -0.197495], [4.04985, 1.25685, 0.197495], [1.53615, 4.32915, -0.197495], [4.32915, 4.04985, 0.197495], [0.279307, 0.0, 1.975], [2.513693, 2.793, 1.975], [1.25685, 1.53615, 4.147495], [4.04985, 1.25685, 3.752505], [1.53615, 4.32915, 4.147495], [4.32915, 4.04985, 3.752505], [-0.279307, 0.0, 5.925], [3.072307, 2.793, 5.925], [0.0, 0.0, 0.0], [2.793, 2.793, 0.0], [0.0, 0.0, 3.95], [2.793, 2.793, 3.95], [2.793, 0.0, 1.975], [0.0, 2.793, 1.975], [2.793, 0.0, 5.925], [0.0, 2.793, 5.925]]}, "structure_after_relaxing_A": {"symbols": ["O", "O", "O", "O", "O", "O", "O", "O", "O", "O", "O", "O", "Ti", "Ti", "Ti", "Ti", "Ba", "Sr", "Ba", "Sr"], "cell": [[5.586, 0.0, 0.0], [0.0, 5.586, 0.0], [0.0, 0.0, 7.898296]], "positions": [[1.375028, 1.418006, 7.898141], [4.211375, 1.418339, 0.000289], [1.374625, 4.167661, 7.898007], [4.210972, 4.167994, 0.000155], [0.000126, -0.000227, 1.974574], [2.79262, 2.793185, 1.974574], [1.375028, 1.418006, 3.949303], [4.211375, 1.418339, 3.948859], [1.374625, 4.167661, 3.949437], [4.210972, 4.167994, 3.948993], [5.585874, 0.000227, 5.923722], [2.79338, 2.792815, 5.923722], [-0.0, -0.0, 0.0], [2.793, 2.793, 0.0], [-0.0, -0.0, 3.949148], [2.793, 2.793, 3.949148], [2.792958, -7.7e-05, 1.974574], [1.8e-05, 2.792976, 1.974574], [2.793042, 7.7e-05, 5.923722], [-1.8e-05, 2.793024, 5.923722]]}}, {"material": "SrTiO₃", "is_an_ordered_model_of_an_alloy": false, "strains_along_the_cell_vectors_in_the_plane_percent": [1.12, 1.12], "principal_strains_in_the_plane_percent": [1.12, 1.12], "strain_along_the_growth_percent": -0.75, "mean_bonds_A": {"Ti–O": 1.966}, "mean_B_O_B_angles_degrees": {"in the plane": 174.6, "across the plane": 172.0}, "electronic_permittivity_r2scan": 5.67, "share_of_exact_exchange": 0.176, "orbitals_of_the_edges_r2scan": {"valence": {"O 2p": 0.998}, "conduction": {"O 2p": 0.007, "Ti 3d": 0.993}}, "gap_eV": {"r²SCAN": 2.275, "HSE06": 3.354, "dielectric-dependent hybrid": 3.421, "that hybrid with spin–orbit coupling": 3.413}, "structure_before_relaxing_A": {"symbols": ["O", "O", "O", "O", "O", "O", "O", "O", "O", "O", "O", "O", "Ti", "Ti", "Ti", "Ti", "Sr", "Sr", "Sr", "Sr"], "cell": [[5.586, 0.0, 0.0], [0.0, 5.586, 0.0], [0.0, 0.0, 7.75986]], "positions": [[1.25685, 1.53615, -0.193999], [4.04985, 1.25685, 0.193999], [1.53615, 4.32915, -0.193999], [4.32915, 4.04985, 0.193999], [0.279296, 0.0, 1.939965], [2.513704, 2.793, 1.939965], [1.25685, 1.53615, 4.073929], [4.04985, 1.25685, 3.685931], [1.53615, 4.32915, 4.073929], [4.32915, 4.04985, 3.685931], [-0.279296, 0.0, 5.819895], [3.072296, 2.793, 5.819895], [0.0, 0.0, 0.0], [2.793, 2.793, 0.0], [0.0, 0.0, 3.87993], [2.793, 2.793, 3.87993], [2.793, 0.0, 1.939965], [0.0, 2.793, 1.939965], [2.793, 0.0, 5.819895], [0.0, 2.793, 5.819895]]}, "structure_after_relaxing_A": {"symbols": ["O", "O", "O", "O", "O", "O", "O", "O", "O", "O", "O", "O", "Ti", "Ti", "Ti", "Ti", "Sr", "Sr", "Sr", "Sr"], "cell": [[5.586, 0.0, 0.0], [0.0, 5.586, 0.0], [0.0, 0.0, 7.753395]], "positions": [[1.394888, 1.398169, 7.659547], [4.187888, 1.394831, 0.093848], [1.398112, 4.191169, 7.659547], [4.191112, 4.187831, 0.093848], [0.135429, 0.000162, 1.938349], [2.657571, 2.793162, 1.938349], [1.394888, 1.398169, 3.970545], [4.187888, 1.394831, 3.78285], [1.398112, 4.191169, 3.970545], [4.191112, 4.187831, 3.78285], [5.450571, -0.000162, 5.815046], [2.928429, 2.792838, 5.815046], [0.0, 0.0, 0.0], [2.793, 2.793, 0.0], [0.0, 0.0, 3.876698], [2.793, 2.793, 3.876698], [2.791434, -0.00071, 1.938349], [0.001566, 2.79229, 1.938349], [2.794566, 0.00071, 5.815046], [-0.001566, 2.79371, 5.815046]]}}], "superlattice": {"thicknesses_A": {"Ba₀.₅Sr₀.₅TiO₃": 21.7, "SrTiO₃": 25.2}, "atoms_held": [1, 3, 6, 8, 11, 14, 17, 20, 23, 26, 29, 31, 34, 36, 39, 42, 45, 48, 51, 53, 56, 59, 63, 66, 70, 73, 76, 79, 82, 85, 89, 92, 95, 98, 102, 105, 108, 111, 115, 118], "structure_before_relaxing_A": {"symbols": ["O", "O", "O", "O", "O", "O", "O", "O", "O", "O", "O", "O", "O", "O", "O", "O", "O", "O", "O", "O", "O", "O", "O", "O", "O", "O", "O", "O", "O", "O", "O", "O", "O", "Ti", "Ti", "Ti", "Ti", "Ti", "Ti", "Ti", "Ti", "Ti", "Ti", "Ti", "Ba", "Ba", "Ba", "Sr", "Sr", "Sr", "Ba", "Ba", "Sr", "Sr", "Sr", "O", "O", "O", "O", "O", "O", "O", "O", "O", "O", "O", "O", "O", "O", "O", "O", "O", "O", "O", "O", "O", "O", "O", "O", "O", "O", "O", "O", "O", "O", "O", "O", "O", "O", "O", "O", "O", "O", "O", "Ti", "Ti", "Ti", "Ti", "Ti", "Ti", "Ti", "Ti", "Ti", "Ti", "Ti", "Ti", "Ti", "Sr", "Sr", "Sr", "Sr", "Sr", "Sr", "Sr", "Sr", "Sr", "Sr", "Sr", "Sr", "Sr"], "cell": [[5.586, 0.0, 0.0], [0.0, 5.586, 0.0], [0.0, 0.0, 46.918848]], "positions": [[1.375028, 1.418006, 46.918693], [1.375028, 1.418006, 7.898141], [1.375028, 1.418006, 15.796437], [4.211375, 1.418339, 7.898585], [4.211375, 1.418339, 15.796881], [1.374625, 4.167661, 46.918559], [1.374625, 4.167661, 7.898007], [1.374625, 4.167661, 15.796303], [4.210972, 4.167994, 7.898451], [4.210972, 4.167994, 15.796747], [0.000126, 5.585773, 1.974574], [0.000126, 5.585773, 9.87287], [0.000126, 5.585773, 17.771166], [2.79262, 2.793185, 1.974574], [2.79262, 2.793185, 9.87287], [2.79262, 2.793185, 17.771166], [1.375028, 1.418006, 3.949303], [1.375028, 1.418006, 11.847599], [1.375028, 1.418006, 19.745895], [4.211375, 1.418339, 3.948859], [4.211375, 1.418339, 11.847155], [4.211375, 1.418339, 19.745451], [1.374625, 4.167661, 3.949437], [1.374625, 4.167661, 11.847733], [1.374625, 4.167661, 19.746029], [4.210972, 4.167994, 3.948993], [4.210972, 4.167994, 11.847289], [4.210972, 4.167994, 19.745585], [5.585874, 0.000227, 5.923722], [5.585874, 0.000227, 13.822018], [2.79338, 2.792815, 5.923722], [2.79338, 2.792815, 13.822018], [2.79338, 2.792815, 21.720314], [0.0, 0.0, -0.0], [0.0, 0.0, 7.898296], [0.0, 0.0, 15.796592], [2.793, 2.793, 7.898296], [2.793, 2.793, 15.796592], [0.0, 0.0, 3.949148], [0.0, 0.0, 11.847444], [0.0, 0.0, 19.74574], [2.793, 2.793, 3.949148], [2.793, 2.793, 11.847444], [2.793, 2.793, 19.74574], [2.792958, 5.585923, 1.974574], [2.792958, 5.585923, 9.87287], [2.792958, 5.585923, 17.771166], [1.8e-05, 2.792976, 1.974574], [1.8e-05, 2.792976, 9.87287], [1.8e-05, 2.792976, 17.771166], [2.793042, 7.7e-05, 5.923722], [2.793042, 7.7e-05, 13.822018], [5.585982, 2.793024, 5.923722], [5.585982, 2.793024, 13.822018], [5.585982, 2.793024, 21.720314], [1.394888, 1.398169, 23.564815], [1.394888, 1.398169, 31.31821], [1.394888, 1.398169, 39.071605], [4.187888, 1.394831, 23.752511], [4.187888, 1.394831, 31.505906], [4.187888, 1.394831, 39.259301], [4.187888, 1.394831, 0.093848], [1.398112, 4.191169, 23.564815], [1.398112, 4.191169, 31.31821], [1.398112, 4.191169, 39.071605], [4.191112, 4.187831, 23.752511], [4.191112, 4.187831, 31.505906], [4.191112, 4.187831, 39.259301], [4.191112, 4.187831, 0.093848], [0.135429, 0.000162, 25.597012], [0.135429, 0.000162, 33.350407], [0.135429, 0.000162, 41.103802], [2.657571, 2.793162, 25.597012], [2.657571, 2.793162, 33.350407], [2.657571, 2.793162, 41.103802], [1.394888, 1.398169, 27.629208], [1.394888, 1.398169, 35.382603], [1.394888, 1.398169, 43.135998], [4.187888, 1.394831, 27.441513], [4.187888, 1.394831, 35.194908], [4.187888, 1.394831, 42.948303], [1.398112, 4.191169, 27.629208], [1.398112, 4.191169, 35.382603], [1.398112, 4.191169, 43.135998], [4.191112, 4.187831, 27.441513], [4.191112, 4.187831, 35.194908], [4.191112, 4.187831, 42.948303], [5.450571, 5.585838, 21.720314], [5.450571, 5.585838, 29.473709], [5.450571, 5.585838, 37.227104], [5.450571, 5.585838, 44.980499], [2.928429, 2.792838, 29.473709], [2.928429, 2.792838, 37.227104], [2.928429, 2.792838, 44.980499], [0.0, 0.0, 23.658663], [0.0, 0.0, 31.412058], [0.0, 0.0, 39.165453], [2.793, 2.793, 23.658663], [2.793, 2.793, 31.412058], [2.793, 2.793, 39.165453], [2.793, 2.793, -0.0], [0.0, 0.0, 27.535361], [0.0, 0.0, 35.288756], [0.0, 0.0, 43.042151], [2.793, 2.793, 27.535361], [2.793, 2.793, 35.288756], [2.793, 2.793, 43.042151], [2.791434, 5.58529, 25.597012], [2.791434, 5.58529, 33.350407], [2.791434, 5.58529, 41.103802], [0.001566, 2.79229, 25.597012], [0.001566, 2.79229, 33.350407], [0.001566, 2.79229, 41.103802], [2.794566, 0.00071, 21.720314], [2.794566, 0.00071, 29.473709], [2.794566, 0.00071, 37.227104], [2.794566, 0.00071, 44.980499], [5.584434, 2.79371, 29.473709], [5.584434, 2.79371, 37.227104], [5.584434, 2.79371, 44.980499]]}, "structure_after_relaxing_A": {"symbols": ["O", "O", "O", "O", "O", "O", "O", "O", "O", "O", "O", "O", "O", "O", "O", "O", "O", "O", "O", "O", "O", "O", "O", "O", "O", "O", "O", "O", "O", "O", "O", "O", "O", "Ti", "Ti", "Ti", "Ti", "Ti", "Ti", "Ti", "Ti", "Ti", "Ti", "Ti", "Ba", "Ba", "Ba", "Sr", "Sr", "Sr", "Ba", "Ba", "Sr", "Sr", "Sr", "O", "O", "O", "O", "O", "O", "O", "O", "O", "O", "O", "O", "O", "O", "O", "O", "O", "O", "O", "O", "O", "O", "O", "O", "O", "O", "O", "O", "O", "O", "O", "O", "O", "O", "O", "O", "O", "O", "O", "Ti", "Ti", "Ti", "Ti", "Ti", "Ti", "Ti", "Ti", "Ti", "Ti", "Ti", "Ti", "Ti", "Sr", "Sr", "Sr", "Sr", "Sr", "Sr", "Sr", "Sr", "Sr", "Sr", "Sr", "Sr", "Sr"], "cell": [[5.586, 0.0, 0.0], [0.0, 5.586, 0.0], [0.0, 0.0, 46.918848]], "positions": [[1.391656, 1.403384, 46.869362], [1.375028, 1.418006, 7.898141], [1.373297, 1.418397, 15.794666], [4.211375, 1.418339, 7.898585], [4.210419, 1.418609, 15.808629], [1.391515, 4.180864, 46.8691], [1.374625, 4.167661, 7.898007], [1.373419, 4.167764, 15.794682], [4.210972, 4.167994, 7.898451], [4.210543, 4.16727, 15.808543], [0.019895, 5.58514, 1.975113], [0.000126, 5.585773, 9.87287], [0.016232, 5.586125, 17.77905], [2.765242, 2.792627, 1.975017], [2.79262, 2.793185, 9.87287], [2.766332, 2.792883, 17.778699], [1.373564, 1.418157, 3.957105], [1.375028, 1.418006, 11.847599], [1.388795, 1.403499, 19.806036], [4.21094, 1.418459, 3.939403], [4.211375, 1.418339, 11.847155], [4.202887, 1.410345, 19.745888], [1.373686, 4.167175, 3.957376], [1.374625, 4.167661, 11.847733], [1.388588, 4.182038, 19.805388], [4.211038, 4.166666, 3.939586], [4.210972, 4.167994, 11.847289], [4.202811, 4.175539, 19.745484], [5.581264, -7.3e-05, 5.923877], [5.585874, 0.000227, 13.822018], [2.797936, 2.792719, 5.923862], [2.79338, 2.792815, 13.822018], [2.855485, 2.793486, 21.701326], [0.000978, -0.000443, -0.004156], [0.0, 0.0, 7.898296], [0.000642, 5.2e-05, 15.801308], [2.793, 2.793, 7.898296], [2.788398, 2.792978, 15.801555], [0.001198, -0.000372, 3.94784], [0.0, 0.0, 11.847444], [0.001678, -1.3e-05, 19.761517], [2.789409, 2.792639, 3.947817], [2.793, 2.793, 11.847444], [2.803068, 2.793004, 19.761665], [2.794735, 5.585453, 1.967324], [2.792958, 5.585923, 9.87287], [2.793784, 5.585964, 17.785924], [0.000367, 2.792555, 1.984151], [1.8e-05, 2.792976, 9.87287], [-0.001008, 2.793019, 17.767977], [2.793111, -0.000184, 5.922461], [2.793042, 7.7e-05, 13.822018], [5.584981, 2.792803, 5.925027], [5.585982, 2.793024, 13.822018], [5.58505, 2.793098, 21.69128], [1.394076, 1.395448, 23.585976], [1.394888, 1.398169, 31.31821], [1.396482, 1.396821, 39.079962], [4.185445, 1.396014, 23.702679], [4.187888, 1.394831, 31.505906], [4.189537, 1.396083, 39.249694], [4.205959, 1.409213, 0.014123], [1.395252, 4.191705, 23.586359], [1.398112, 4.191169, 31.31821], [1.397362, 4.189949, 39.079655], [4.186588, 4.18873, 23.703099], [4.191112, 4.187831, 31.505906], [4.190309, 4.188985, 39.249401], [4.20607, 4.17501, 0.013247], [0.099041, 0.000225, 25.587423], [0.135429, 0.000162, 33.350407], [0.10872, -0.000624, 41.101807], [2.688922, 2.792849, 25.587509], [2.657571, 2.793162, 33.350407], [2.685045, 2.792969, 41.101828], [1.395386, 1.396758, 27.608366], [1.394888, 1.398169, 35.382603], [1.397018, 1.396046, 43.101624], [4.188384, 1.396369, 27.449024], [4.187888, 1.394831, 35.194908], [4.188477, 1.394351, 42.97801], [1.395917, 4.189935, 27.60821], [1.398112, 4.191169, 35.382603], [1.399208, 4.191032, 43.101847], [4.188857, 4.189205, 27.448789], [4.191112, 4.187831, 35.194908], [4.190659, 4.188413, 42.978477], [5.517071, 5.585482, 21.701125], [5.459287, 5.58581, 29.471008], [5.450571, 5.585838, 37.227104], [5.516615, 5.585667, 44.979141], [2.918973, 2.792949, 29.470936], [2.928429, 2.792838, 37.227104], [2.862272, 2.791964, 44.979101], [0.007975, -1.5e-05, 23.644484], [0.0, 0.0, 31.412058], [-0.002736, -3.5e-05, 39.163583], [2.793424, 2.792983, 23.64514], [2.793, 2.793, 31.412058], [2.796214, 2.793012, 39.163582], [2.80189, 2.792492, -0.004089], [-0.003902, 0.000116, 27.529045], [0.0, 0.0, 35.288756], [0.005491, -0.00054, 43.039121], [2.795178, 2.793084, 27.529073], [2.793, 2.793, 35.288756], [2.789327, 2.792426, 43.039099], [2.790931, 5.585925, 25.586135], [2.791434, 5.58529, 33.350407], [2.791841, 5.585474, 41.102676], [0.001932, 2.792934, 25.584199], [0.001566, 2.79229, 33.350407], [0.001887, 2.792542, 41.104539], [2.795564, -0.000117, 21.709309], [2.79247, 0.000396, 29.468998], [2.794566, 0.00071, 37.227104], [2.797378, -0.000494, 44.969922], [5.585444, 2.793384, 29.468681], [5.584434, 2.79371, 37.227104], [5.585644, 2.792546, 44.987474]]}}, "run_times": ["r²SCAN relaxation of a strained layer in the DFT code, 4 runs (20 atoms): 22 to 40 s each on 16 vCPUs (AMD EPYC, Intel Xeon).", "r²SCAN bands and permittivity of a strained layer in the DFT code, 2 runs (20 atoms): 57 to 59 s each on 16 vCPUs (AMD EPYC).", "r²SCAN, HSE06, dielectric-dependent hybrid and spin–orbit levels of a strained layer in the DFT code, 2 runs (20 atoms): 173 to 278 s each on 16 vCPUs (AMD EPYC, Intel Xeon).", "r²SCAN relaxation of the superlattice (120 atoms): 309 s on 16 vCPUs (Intel Xeon)."]}